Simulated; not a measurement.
{"material": "amorphous C₇₉H₂₁ at 2.713 g/cm³", "nominal_atomic_percent": {"C": 79.0, "H": 21.0}, "how_its_cells_were_made": "Learned potentials (NEPs) cooled 6 melts of about 115 atoms (starting temperature 4000 K) at 35 to 560 K/ps, at the stated density. Of several coolings of each, the amorphous one of lowest energy was annealed by the learned potential PET-MAD. The amorphous ones were 5 from NEP89. VASP, in r²SCAN+rVV10 without spin, then relaxed each glass's atoms at 0 K. Springs hindered gas molecules from forming while it was hot. The density is an input. So fast a quench leaves far more dangling bonds than a real film has, and the composition may really crystallise or unmix.", "remarks": ["Some of these results are doubtful; see the notes after them."], "cell": "Number 3 of 5. One cell's values scatter about the glass's.", "atoms_in_the_cell": {"C": 90, "H": 24}, "structure": {"method": "A learned potential's quench, last relaxed in r²SCAN+rVV10 by our DFT code.", "cubic_cell_side_angstrom": 8.778, "positions_angstrom": {"C": [[5.18, 1.51, 0.33], [1.08, 5.51, 3.89], [1.18, 2.34, 6.11], [8.6, 4.35, 6.48], [7.62, 5.14, 3.77], [6.5, 8.65, 1.76], [4.14, 1.07, 6.89], [5.85, 2.57, 6.05], [4.85, 3.5, 1.41], [3.56, 3.31, 6.54], [5.13, 5.79, 6.93], [0.06, 8.38, 5.62], [8.35, 5.15, 8.73], [5.56, 8.68, 4.46], [4.48, 3.52, 2.68], [1.77, 1.43, 5.15], [7.57, 0.95, 1.34], [1.34, 5.19, 1.51], [6.92, 4.45, 4.71], [7.08, 2.24, 2.07], [8.63, 5.42, 1.41], [5.83, 3.31, 7.42], [0.47, 3.51, 5.41], [5.24, 0.12, 0.91], [0.06, 6.55, 8.08], [4.05, 1.87, 8.21], [7.31, 0.3, 7.57], [4.4, 2.15, 5.92], [7.44, 6.73, 7.63], [6.51, 0.35, 3.36], [0.2, 1.69, 6.95], [7.22, 4.94, 6.1], [6.38, 7.89, 7.63], [1.34, 4.33, 4.51], [2.22, 2.89, 7.1], [0.13, 3.9, 7.96], [1.67, 4.03, 7.98], [2.12, 5.5, 7.83], [3.31, 5.55, 2.51], [6.27, 3.12, 4.65], [0.35, 7.81, 2.24], [8.2, 3.21, 2.19], [5.95, 2.65, 1.09], [5.08, 7.87, 8.56], [4.52, 6.42, 4.63], [3.91, 4.03, 0.38], [2.23, 7.79, 4.68], [4.82, 6.4, 0.07], [6.94, 5.51, 8.37], [6.41, 1.92, 3.38], [4.37, 3.36, 7.81], [2.48, 1.44, 2.86], [2.29, 5.92, 0.46], [8.19, 6.86, 1.74], [3.17, 4.12, 2.89], [3.67, 5.53, 0.82], [5.33, 7.38, 5.08], [2.83, 7.74, 3.31], [0.21, 0.44, 1.7], [4.15, 1.93, 4.49], [7.3, 6.46, 6.16], [0.72, 2.85, 2.15], [6.24, 4.76, 7.26], [2.68, 3.77, 4.27], [3.97, 6.65, 3.27], [5.17, 2.73, 3.69], [5.9, 7.03, 6.37], [8.57, 6.21, 4.16], [6.3, 2.32, 8.51], [0.98, 1.45, 2.53], [8.35, 0.42, 6.69], [1.28, 6.55, 7.22], [3.34, 0.28, 3.22], [2.29, 7.39, 0.88], [2.71, 2.2, 4.21], [6.1, 6.06, 0.74], [7.8, 4.59, 2.36], [4.32, 0.58, 4.05], [8.54, 2.36, 8.03], [1.32, 0.11, 5.07], [1.76, 7.34, 2.32], [2.59, 2.09, 8.44], [6.9, 7.19, 1.48], [3.53, 4.31, 5.48], [8.27, 7.13, 5.25], [7.48, 1.45, 8.58], [1.84, 5.92, 2.65], [2.45, 3.41, 0.43], [1.84, 3.76, 1.77], [4.26, 5.43, 5.64]], "H": [[0.68, 0.37, 0.72], [1.15, 6.41, 6.17], [0.27, 7.23, 0.1], [3.09, 5.52, 7.37], [6.47, 1.7, 6.23], [4.97, 0.4, 6.83], [1.98, 1.24, 8.69], [3.0, 1.92, 2.04], [8.51, 3.01, 4.78], [5.98, 0.47, 5.28], [6.79, 4.6, 2.0], [7.53, 0.08, 3.66], [4.8, 7.05, 2.69], [0.42, 5.21, 6.4], [4.25, 8.19, 7.96], [5.82, 5.32, 1.47], [4.38, 0.07, 1.57], [1.76, 8.06, 0.24], [3.07, 7.86, 5.38], [1.82, 7.5, 7.28], [0.47, 1.35, 3.49], [1.79, 6.83, 4.89], [3.3, 7.77, 0.9], [3.22, 0.52, 6.71]]}}, "density": {"method": "It's an input.", "g_per_cm3": 2.71}, "pressure": {"method": "The static pressure at that density, in r²SCAN+rVV10 by our DFT code.", "known_error": "It was within 1.5 GPa of VASP's in 19 films. It depends on the quench, and isn't a prediction of a deposited film's stress.", "caution": "Some of these results are doubtful; see the notes after them.", "gpa": 13.6, "notes_on_the_results": {"caution": ["At this density the quenched network is strongly compressed, so the values below aren't those of a film that is free of stress."]}}, "thermal_conductivity": {"method": "Calculated by the harmonic theory of Allen and Feldman, in r²SCAN+rVV10 without spin, by our plane-wave PAW DFT code. That relaxed the cell's atoms again at its volume, to 0.003 eV/Å, and found its force constants by perturbation theory, at 500 eV and the k-point (¼, ¼, ¼). They were interpolated to 4×4×4 wavevectors, with the long-ranged forces of the Born charges. A mode's diffusivity sums its couplings to the others by the heat flux, and we gave that sum's delta function a Gaussian's standard deviation of 3 meV, which is four spacings of the lower half of the modes. The modes have Bose–Einstein statistics, and the structure is frozen at every temperature. Anharmonicity, the long free paths of sound waves, any electrons' heat and a film's interfaces are left out.", "known_error": "It failed its check, and can read far too low. For 17 films of silicon nitride, silicon and carbon at room temperature, it gave a median 0.7 of the measured value, and 0.4 to 1.0 for eight in ten. It told them apart no better than one constant does. Hydrogenated silicon came out at a third of the measured value, and a bulk diamond-like carbon at under a tenth. Three carbon films read 0.8 to 1.5 at room temperature, and 0.4 to 0.9 at 100 K.", "cautions": ["Some of these results are doubtful; see the notes after them."], "at_300_k_w_per_m_k": 1.72, "along_x_y_and_z_at_300_k_w_per_m_k": [1.71, 1.85, 1.61], "by_temperature_w_per_m_k": {"100 K": 0.395, "150 K": 0.746, "200 K": 1.1, "250 K": 1.44, "300 K": 1.72, "400 K": 2.17, "500 K": 2.47, "600 K": 2.68}, "notes_on_the_results": {"cautions": ["In this cell, halving or doubling the Gaussian changes the value at 300 K by 12%.", "In this cell, halving or doubling the Gaussian changes the value at 100 K by 39%."]}}, "dielectric_response": {"method": "Perturbation theory in r²SCAN+rVV10 by our DFT code, on a shifted 2×2×2 mesh, with the ions' part from the harmonic modes at Γ. One soft mode can dominate that part in a cell.", "known_error": "These weren't checked against measurements, and defect levels in a quenched cell's gap can inflate them. In 16 cells the electronic constant was a median 7% above that of a method in VASP, and the static one 11%. In this cell, the program warned that the k-points may be too few for this response.", "electronic_dielectric_constant": 7.29, "static_dielectric_constant": 7.67, "mean_born_charges_e": {"C": -0.01, "H": 0.02}}, "notes_on_the_results": {"remarks": ["1 of the 6 melts ended with crystallites or stacked layers, and is left out."]}, "run_times": ["r²SCAN+rVV10 relaxation, perturbation theory with a field and Allen–Feldman sums in our DFT code (114 atoms): 428 s on 16 vCPUs (AMD EPYC)."]}